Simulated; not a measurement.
{"material": "anatase TiO₂ with 2 Ce for Ti in 8 formula units, with its cations in a quasi-random order, stress-free", "wanted": "its permittivity, soft modes and gap, as a capacitor's dielectric", "series": ["anatase TiO₂ with 2 M for Ti in 8 formula units, with its cations in a quasi-random order, stress-free: M changes", "anatase TiO₂ with n times 1 Ce for Ti, with its cations in a quasi-random order, stress-free: the share changes"], "method": "Plane-wave PAW DFT in VASP 6.6.1 (a patched build, r10), at 0 K and without spin, in a neutral periodic cell, Ti₆Ce₂O₁₆. It has a cutoff of 600 eV, mostly the GW potentials, a correction for Pulay stress, and 8 k-points, moved a quarter of a step off Γ. Its cations' order is the one in that cell whose pair correlations are nearest to a random alloy's. The learned potential PET-MAD searched for distortions from 34 shaken starts, and PBEsol relaxed its lowest 2 minima and went on from the lowest. Each functional relaxed the atoms and the lattice itself, and went on downhill wherever a vibration at Γ was unstable, alone or with a strain, whose stiffness was taken from the learned potential. So only distortions with this cell's period were tried. Force constants are by central differences: along all 69 directions in PBEsol, and along the soft and polar ones (16 in r²SCAN+rVV10 and 16 in the LDA) in the others, with PBEsol's between the rest. Optical permittivities and Born charges are by perturbation theory, which VASP doesn't have for meta-GGAs. So each permittivity that is labelled r²SCAN+rVV10 has that functional's structure and forces, but PBEsol's optical part and Born charges on that structure. For fields of 1 MV/cm, the atoms are relaxed at fixed strain under the field's forces on their zero-field Born charges, with the symmetry that the field leaves. Gaps are on a finer mesh through Γ. A hybrid's is for the r²SCAN+rVV10 structure, as PBEsol's gap there plus the hybrid's change from it on a coarse mesh. The dielectric-dependent hybrid is PBE0 with its share of exact exchange set to 1 over PBEsol's mean optical permittivity there.", "definitions": "Permittivities are relative and at fixed strain, for one domain with classical ions at 0 K, and have no part from moving walls, hopping defects or carriers. a, b and c are the conventional axes of the ideal anatase structure, as this cell deforms them. Where it shears them, values along a, b and c are along the three perpendicular directions that lie nearest to them. A mean is a third of the trace. A numerical range is for every force constant being 0.1 eV/Å² stiffer or softer, and a permittivity is given as over a value where a direction that carries a dipole is too flat to resolve. The permittivity between two fields is the change in electric displacement over the change in field, each applied to the relaxed cell. An axis's soft mode is the lowest transverse vibration that gives at least a tenth of the ions' permittivity along it, or else the one that gives most. Where several give about a tenth, a slight change in the forces can change which that is. A negative frequency is an imaginary one. A polar distortion is one that allows a polarisation which the ions on their ideal sites wouldn't, and may be only a dopant's off-centring. Shifts are from the nearest ideal sites, less the anions' mean shift. Their polarisation has no part from the electrons, and includes that of the atoms that move around a dopant or vacancy, which isn't ferroelectricity. Space groups hold within 0.012 Å, and coordinations are Hoppe's effective ones. A cell's framework is the bonds of the cations on Ti's sites, up to 1.3 times each one's mean length. The cell counts as its phase while it keeps most of the ideal framework's bonds, gains few others, and keeps roughly its shape, so it may be tilted, distorted, or rebuilt around a dopant.", "known_errors": ["Against measurements, where the first method is judged by marks that were set beforehand. In these checks alone, a cell with any polar distortion counts as having a 1/ε of 0, since none of the measured crystals is ferroelectric.", "1/ε of rutile, anatase, SnO₂ and GeO₂ at room temperature, in r²SCAN+rVV10, PBEsol and the LDA: 7 values are off by a mean 27%, 31% and 21%, or with signs −23%, −31% and −19% (mark 20%). That misses.", "1/ε of rutile, titanates and BaZrO₃ under 50 K, in r²SCAN+rVV10, PBEsol and the LDA: 6 values are off by a mean 32%, 49% and 31%, or with signs −27%, −49% and −2.7% (mark 20%). That misses.", "1/ε between undoped oxides or their axes, in r²SCAN+rVV10, PBEsol and the LDA: 20 changes are off by 23%, 24% and 26% of their mean size (mark 50%); the sign is right in 20, 20 and 20 of 20 (mark 80%). That passes. Scored again afterwards, with each polar cell's own permittivity: 20 changes are off by 24%, 26% and 26% of their mean size; the sign is right in 20, 19 and 20 of 20.", "1/ε with doping or alloying, in rutile, perovskites and MgO, where Al in rutile has only a sign, in r²SCAN+rVV10, PBEsol and the LDA: 7 changes are off by 132%, 122% and 136% of their mean size (mark 50%); the sign is right in 8, 5 and 7 of 10 (mark 80%). That misses. Scored again afterwards, with each polar cell's own permittivity: 7 changes are off by 62%, 72% and 63% of their mean size; the sign is right in 8, 6 and 7 of 10.", "SrTiO₃'s permittivity between ±1 MV/cm at room temperature, from a fit that is probably extrapolated, and which of two directions in rutile a field lowers more, in r²SCAN+rVV10, PBEsol and the LDA: 1 value is off by 39%, 54% and 17%, or with signs 39%, 54% and 17% (mark 30%); the sign is right in 1, 1 and 1 of 1 (mark 100%). That misses.", "Undoped oxides' soft modes at room temperature, in r²SCAN+rVV10, PBEsol and the LDA: 11 values are off by a mean 17%, 27% and 15%, or with signs −14%, −27% and −9% (mark 15%). That misses.", "Undoped oxides' lattice constants at room temperature, in r²SCAN+rVV10, PBEsol and the LDA: 12 values are off by a mean 0.2%, 0.3% and 1.2%, or with signs −0.2%, −0.3% and −1.2% (mark 0.5%). That passes.", "Undoped oxides' optical permittivity, which for the first method is PBEsol's on its structure, in r²SCAN+rVV10, PBEsol and the LDA: 7 values are off by a mean 15%, 16% and 15%, or with signs 15%, 16% and 15% (mark 10%). That misses.", "Undoped oxides' gaps, mostly optical ones, in HSE06, the dielectric-dependent hybrid, r²SCAN+rVV10, PBEsol and the LDA: 18 values are off by a mean 8%, 6%, 29%, 42% and 40%, or with signs −2.6%, 3.0%, −29%, −42% and −40% (mark 10%); 11 changes are off by 38%, 20%, 38%, 48% and 43% of their mean size (mark 50%); the sign is right in 10, 11, 10, 9 and 10 of 11 (mark 80%). That passes.", "A ferroelectric cell's permittivity is that of one frozen domain. So a dopant or strain that makes it more polar can lower it here, and yet raise it at room temperature, by bringing the Curie point nearer. No such permittivity has a check against measurements.", "A finer k-mesh moved a soft mode's force constant by up to 0.1 eV/Å² in rutile, anatase and SrTiO₃, which is about 3% of a permittivity of 100, and 30% of one of 1,000. Equivalent axes can differ by as much. Four cases were repeated whole on finer meshes, which moved their gaps by under 1%.", "In the first 63 repeats in Quantum ESPRESSO, with other potentials, PBEsol's 1/ε differed by a median 3%. Soft crystals differed more: KTaO₃'s permittivity was about 330 here and 2,500 there, and BaO's 109 and 75.", "A doped cell is one arrangement, and not an average over them. So the arrangement, and the cell's shape, can decide the sign of a change, and of a trend with the share.", "The learned potential slightly favours polar forms. Of the first 135 cells that were searched again from another seed, two ended lower, by 1 and 4 meV per formula unit. "], "doubts": ["Some of these results are doubtful; see the notes after them."], "static_permittivity_along_a_b_c": {"PBEsol": [89.1, 34.2, 31.6], "LDA": [63.3, 30.5, 27.7]}, "mean_static_permittivity": {"PBEsol": 51.6, "LDA": 40.5}, "principal_static_permittivities": {"PBEsol": [30.1, 33.5, 91.3], "LDA": [27.4, 30.0, 64.2]}, "optical_permittivity_along_a_b_c": {"PBEsol": [7.06, 6.59, 6.27], "LDA": [7.14, 6.59, 6.33]}, "along a (the most polarisable axis in PBEsol)": {"static_permittivity's_numerical_range": {"PBEsol": [85.3, 93.5], "LDA": [61.7, 65.2]}, "permittivity_between_fields_of_±1_MV_per_cm": {"PBEsol": 86.2, "LDA": 62.0}, "polarisation_gained_in_each_field_uC_per_cm2": {"PBEsol": [7.54, 7.54], "LDA": [5.4, 5.4]}, "energy_stored_in_each_field_J_per_cm3": {"PBEsol": [3.6, 3.6], "LDA": [2.66, 2.66]}}, "soft_mode_along_a_b_c_per_cm": {"PBEsol": [95, 238, 137], "LDA": [120, 244, 148]}, "its_share_of_the_ions'_permittivity": {"PBEsol": [0.49, 0.28, 0.4], "LDA": [0.31, 0.25, 0.34]}, "the_cell's_lowest_and_highest_optical_vibration_per_cm": {"PBEsol": [45, 804]}, "gap_eV": {"r²SCAN+rVV10": 1.84, "PBEsol": 1.67, "LDA": 1.71, "HSE06": 3.26}, "no_value": {"dielectric-dependent hybrid": "The electrons' response to a field didn't converge in PBEsol.", "r²SCAN+rVV10": "The electrons' response to a field didn't converge in PBEsol."}, "space_group": {"r²SCAN+rVV10": "P-1", "PBEsol": "P-1", "LDA": "P-1"}, "a_b_c_A": {"r²SCAN+rVV10": [3.845, 3.725, 10.607], "PBEsol": [3.838, 3.722, 10.595], "LDA": [3.805, 3.695, 10.508]}, "angles_deg": {"r²SCAN+rVV10": [89.8, 79.7, 87.0], "PBEsol": [89.8, 79.7, 87.0], "LDA": [89.8, 79.7, 86.9]}, "volume_per_formula_unit_A3": {"r²SCAN+rVV10": 37.32, "PBEsol": 37.18, "LDA": 36.29}, "mean_polar_shift_of_Ti_along_a_b_c_A": {"r²SCAN+rVV10": [0.0, 0.0, 0.0], "PBEsol": [0.0, 0.0, 0.0], "LDA": [0.0, 0.0, 0.0]}, "what_explains_them_in_r²SCAN+rVV10": {"by_element": {"Ti": {"mean_bond_A": 1.928, "shortest_bond_A": 1.853, "coordination": 5.6, "largest_shift_A": 0.81}, "Ce": {"mean_bond_A": 2.281, "shortest_bond_A": 2.195, "coordination": 6.4, "largest_shift_A": 0.73}, "O": {"largest_shift_A": 1.24}}, "framework's_bonds": {"ideal": 48, "lost": 2, "new": 2}, "valence_edge": {"over_the_mean_potential_at_the_oxygen_cores_eV": 122.24, "elements'_shares": {"O": 0.95}}, "conduction_edge": {"over_the_mean_potential_at_the_oxygen_cores_eV": 124.08, "elements'_shares": {"Ce": 0.98}}}, "changes": {"from": "anatase TiO₂, stress-free", "1000 over the mean static permittivity": {"PBEsol": 0.1, "LDA": 2.3, "methods_agree_on_the_sign": "too close to tell"}, "the permittivity between fields of ±1 MV/cm along the most polarisable axis": {"PBEsol": 23.6, "LDA": 8.9, "methods_agree_on_the_sign": "yes"}, "the gap, in eV": {"r²SCAN+rVV10": -0.71, "PBEsol": -0.47, "LDA": -0.4, "HSE06": -0.43, "methods_agree_on_the_sign": "yes"}}, "r²SCAN+rVV10_structure": {"cell_A": [[3.925, 3.823, 0.368], [3.728, -3.625, 0.36], [-0.908, -0.009, -10.568]], "fractional_positions": {"Ti": "0.0199 0.5267 0.4911; 0.5335 0.0324 0.4924; 0.2301 0.2233 0.2589; 0.9133 0.9157 0.0341; 0.3367 0.8343 0.7159; 0.7165 0.7176 0.2576", "Ce": "0.8469 0.3453 0.7592; 0.4031 0.4047 0.9908", "O": "0.9791 0.4756 0.2953; 0.0522 0.6216 0.6756; 0.1960 0.1187 0.8047; 0.4783 0.9783 0.3031; 0.1978 0.1284 0.0744; 0.2709 0.2744 0.4547; 0.6051 0.0224 0.6770; 0.9618 0.9572 0.2200; 0.2882 0.7928 0.5300; 0.0540 0.6313 0.9453; 0.5196 0.5928 0.8042; 0.7868 0.2928 0.5315; 0.6449 0.7276 0.0730; 0.7717 0.7717 0.4469; 0.7304 0.1572 0.9458; 0.4632 0.4572 0.2185"}}, "notes_on_the_results": {"doubts": ["The anatase cell is partly rebuilt, since its framework has 2 bonds that the ideal phase lacks."]}, "run_times": ["a search with the learned potential PET-MAD (24 atoms): 64 s on 16 vCPUs (Intel Xeon).", "PBEsol relaxation in VASP, 3 runs (24 atoms): 248 to 364 s each on 16 vCPUs (AMD EPYC, Intel Xeon).", "PBEsol forces on displaced atoms in VASP, 3 runs (24 atoms): 2,192 to 3,558 s each on 16 vCPUs (AMD EPYC).", "r²SCAN+rVV10 relaxation in VASP (24 atoms): 1,893 s on 16 vCPUs (AMD EPYC).", "PBEsol permittivity and Born charges by perturbation theory in VASP (24 atoms): 1,433 s on 16 vCPUs (Intel Xeon).", "r²SCAN+rVV10 forces on displaced atoms in VASP, 3 runs (24 atoms): 1,252 to 1,816 s each on 16 vCPUs (AMD EPYC).", "perturbation theory in VASP, with no result: 1,528 s on 16 vCPUs (AMD EPYC).", "r²SCAN+rVV10 levels on a fine mesh in VASP (24 atoms): 1,195 s on 16 vCPUs (AMD EPYC).", "PBEsol relaxation under constant forces in VASP (24 atoms): 399 s on 16 vCPUs (AMD EPYC).", "PBEsol levels on a fine mesh in VASP, 2 runs (24 atoms): 431 to 511 s each on 16 vCPUs (AMD EPYC).", "LDA relaxation in VASP (24 atoms): 412 s on 16 vCPUs (Intel Xeon).", "LDA forces on displaced atoms in VASP (24 atoms): 1,126 s on 16 vCPUs (Intel Xeon).", "LDA permittivity and Born charges by perturbation theory in VASP (24 atoms): 1,204 s on 16 vCPUs (Intel Xeon).", "LDA relaxation under constant forces in VASP (24 atoms): 223 s on 16 vCPUs (Intel Xeon).", "LDA levels on a fine mesh in VASP (24 atoms): 697 s on 16 vCPUs (Intel Xeon).", "HSE06 single point in VASP (24 atoms): 972 s on 32 vCPUs (AMD EPYC)."]}